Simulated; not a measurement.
{"formula": "ZrP2S6", "space_group": "P4_2/m", "property": "point defect", "of": {"defect": "N on S's site", "site": ["S", "8k", 0.207, 0.3066, 0.1791]}, "method": {"name": "HSE06 supercell at one k-point, with the atoms held where r²SCAN left them after a search in PBEsol, and corrected for its size", "program": "VASP 6.6.1, with our DFT code for the band gap and the permittivities, and pydefect 0.10.1 for the correction", "known_error": "Only two deep acceptors' levels were checked, which were 0.06 and 0.13 eV deeper than measured."}, "notes": ["Only the nearest neighbours are listed, so longer bonds may be left out.", "The remaining notes are on the crystal's structure and ground state.", "The gap in r²SCAN is typically 20 to 30% too narrow, by our tests."], "caution": "Some of these results are doubtful; see the notes after them.", "structure": {"cell": {"a": 6.8, "c": 9.548}, "sites": [["Zr", "2e", 0, 0, 0.25], ["P", "4j", 0.0554, 0.3431, 0], ["S", "4j", 0.1807, 0.8405, 0], ["S", "8k", 0.207, 0.3066, 0.1791]], "relaxed_in": "r²SCAN", "starting_structure": "a calculated one from the Materials Project"}, "values": {"host_band_gap_eV": 2.5, "stable_charges": [1, -1], "transition_levels": [{"charges": "+1/-1", "above_valence_band_eV": 0.71, "below_conduction_band_eV": 1.79}]}, "ground_state": {"method": "r²SCAN", "program": "our DFT code", "energy_above_hull_meV_per_atom": 0, "magnetic_order": "none"}, "notes_on_the_results": {"notes": ["Charges from +3 to −1 were calculated, in a supercell of 54 atoms whose images lie 9.6 Å apart. There, at one mean-value k-point, away from Γ, VASP relaxed 15 defect structures with PBEsol, and then, with r²SCAN, the best at each charge that the defect held. A relaxation stops, often at its first step in the second functional, once it is predicted to gain under 4 meV more in the first or 8 meV in the second, and that gain is counted. One that runs out of steps may have up to 50 meV left. The size correction (after Kumagai and Oba) uses a static permittivity of 7.3 to 11.9 by axis. Of two sites it is on the one that is lowest at a charge of −1, by 0.28 eV in PBEsol. Its other charges were started only there, and on another site its levels may differ.", "VASP then ran HSE06 on five of the defect's structures and on the perfect cell, with the atoms held. Those are the states that were stable in r²SCAN or might become so, and the hybrid hasn't tested any other charge. The valence-band top is the perfect cell's highest level, moved by r²SCAN's step from its k-point to the true top, and the gap of 2.5 eV is HSE06's by our DFT code.", "As the Fermi level rises through the gap, the defect's charge goes from +1 to −1. (+1/−1) lies 0.71 eV above the valence-band top and 1.79 eV below the conduction-band bottom. It takes more than one electron at once (negative U), and there the charge 0 lies 0.20 eV higher.", "Counting from the valence-band top, the study from r²SCAN's energies, in the same gap, has (+1/−1) at 0.71 eV.", "At a charge of −1, it has 1 P at 1.57 Å, where S had 1 P at 2.01 Å, and lies 0.5 Å off the site. At a charge of +1, it has 1 P at 1.55 Å, where S had 1 P at 2.01 Å, and lies 1.4 Å off the site, and one S atom has moved 1.2 Å away from the defect's site.", "HSE06 often makes so wide a gap too narrow, by a few tenths of an eV or, in the widest, by over 2 eV, so levels may lie further from one edge or both than is given, and one just inside the true gap may be missed.", "Another form of this crystal is 1 meV per atom lower, so this one may be unstable to a distortion that this supercell can't hold."]}, "run_times": {"this_property": ["Our DFT code, r²SCAN single point (18 atoms, 36 k-points): 9 s on 4 vCPUs (AMD EPYC).", "Our DFT code, HSE06 single point with band energies (18 atoms, 32 k-points, bands at 2 k-points): 99 s on 16 vCPUs (AMD EPYC).", "Our DFT code, r²SCAN single point with band energies (18 atoms, 54 k-points, bands at 4 k-points): 12 s on 4 vCPUs (AMD EPYC).", "Our DFT code, r²SCAN DFPT Γ-point phonons, permittivity and Born charges with their ground state (18 atoms, 36 k-points, further k-points of its own for the field's response): 63 s on 16 vCPUs (AMD EPYC).", "pydefect, finite-size charge corrections, 32 runs: 2 to 6 s each on 4 vCPUs, summing to 1.8 min.", "Its runs, timed or not, include those on the perfect crystal, and the semilocal search for the defect's structures."]}}